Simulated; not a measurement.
{"formula": "Mn4SiSb2", "space_group": "I4/mcm", "property": "electric field gradients and quadrupole couplings", "method": {"name": "r²SCAN", "program": "dft", "known_error": "In our tests on 74 crystals, none a known magnet or with a U, 83 quadrupole couplings lay typically 10% from the measured ones, but small ones can be far off, and in four salts with nearly degenerate d orbitals Fe's Mössbauer splittings were mostly 1.6 to 3 times too large."}, "notes": ["The gradients are for atoms at rest. Vzz is the tensor's principal value of largest size. A coupling is the size of eQVzz/h, for the isotope's tabulated quadrupole moment Q (Stone, IAEA, INDC(NDS)-0833, 2021).", "Spin–orbit coupling is left out, which can move the gradients at and beside Sb. In our tests it moved some heavy elements' by next to nothing, and Bi's in Bi₂Se₃ by over half.", "The gradients are those of the magnetic state, whose order, uneven filling of the orbitals or slight distortion can give a site a gradient or an asymmetry that the structure's symmetry forbids. Where it makes a site's atoms differ, the largest is given. An NQR line leaves out the hyperfine field of that order, which would split it.", "The remaining notes are on the crystal's structure and ground state.", "r²SCAN can give a metal moments that are too large, or that the real one lacks, and can choose the wrong order.", "r²SCAN's large moments on Mn made several metals' volumes over 5% too large in our tests."], "caution": "Some of these results are doubtful; see the notes after them.", "structure": {"cell": {"a": 10.088, "c": 4.839}, "sites": [["Mn", "16k", 0.0829, 0.2052, 0], ["Si", "4a", 0, 0, 0.25], ["Sb", "8h", 0.1491, 0.6491, 0]], "relaxed_in": "r²SCAN", "starting_structure": "a guess, made by putting other elements into another crystal's structure, and relaxing or resizing it with learned potentials"}, "values": {"sites": {"Mn": {"Vzz_1e21_V_per_m2": -1.86, "asymmetry": 0.26, "isotope": "55Mn", "quadrupole_coupling_size_MHz": 14.8, "highest_NQR_line_MHz": 4.39}, "Si": {"Vzz_1e21_V_per_m2": 3.45, "asymmetry": 0.0}, "Sb": {"Vzz_1e21_V_per_m2": 10.5, "asymmetry": 0.92, "Vzz_axis": "along c", "isotope": "121Sb", "quadrupole_coupling_size_MHz": 138, "highest_NQR_line_MHz": 36.9}}}, "ground_state": {"method": "r²SCAN", "program": "dft", "energy_above_hull_meV_per_atom": 105, "magnetic_order": "antiferromagnetic"}, "notes_on_the_results": {"notes": ["By Löwdin's projections, Sb's p orbital along the axis of Vzz holds 1.26 electrons, and the two across it 1.31 each on average. These counts move charge from anions to cations, so they compare only between sites with like neighbours, and to about 0.03 electron. In our tests an imbalance of under 0.2 electron followed the gradient poorly.", "At Mn and Si, a coarser mesh of k-points may change the gradient by up to a quarter, or by 0.04 × 10²¹ V/m² where it is small.", "Where the asymmetry is near 1, Vzz's sign and axis say little.", "The remaining notes are on the crystal's structure and ground state.", "Against the structure on which the magnetic orders were first compared, the lowest one's relaxation strains the crystal by up to 2.4% and shifts atoms by up to 0.07 Å."]}, "run_times": {"this_property": ["r²SCAN single point with electric field gradients, 2 runs (28 atoms, spin-polarised): 67 s (108 k-points) and 2.2 min (275 k-points) on 16 vCPUs (Intel Xeon).", "r²SCAN single point (28 atoms, 180 k-points, spin-polarised): 2.3 min on 16 vCPUs (Intel Xeon).", "Together these used 91 vCPU-minutes."]}}